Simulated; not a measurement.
{"formula": "KZn2(BO3)Cl2", "space_group": "R32", "property": "dielectric response", "method": {"name": "r²SCAN perturbation theory, at 0 K", "program": "dft", "known_error": "In our tests against measurements, in r²SCAN, electronic permittivities of main-group and closed-shell compounds were typically 4% too high (65 crystals), and static ones under 20 were 4% off (85, mostly measured at room temperature)."}, "notes": ["The indices and the reflectance, at normal incidence, hold well below the gap and above the vibrations, and the polarisability is by Clausius and Mossotti's relation. A single permittivity is a mean over directions, and the single index and the reflectance follow from the mean electronic permittivity. The principal indices are listed lowest first, and the birefringence is their spread.", "Tensors have x along a and y in the plane of a and b, and a Born tensor is that of the atom at its site's listed position, with a row for each direction of the field.", "The listed frequencies are harmonic, at Γ and transverse, with each degenerate set given once. Stability away from Γ wasn't calculated.", "The static permittivity is for a cell that keeps its shape, so it leaves out any part from a piezoelectric strain.", "The remaining notes are on the crystal's structure and ground state.", "The gap in r²SCAN is typically 20 to 30% too narrow, by our tests."], "values": {"static_permittivity": 4.97, "electronic_permittivity": 2.4, "ionic_permittivity": 2.58, "refractive_index": 1.55, "principal_refractive_indices": [1.547, 1.549, 1.549], "birefringence": 0.003, "reflectance_below_the_gap": 0.046, "electronic_polarisability_Å3_per_formula_unit": 14.1, "static_permittivity_tensor": [[4.65, 0, 0], [0, 4.65, 0], [0, 0, 5.62]], "electronic_permittivity_tensor": [[2.4, 0, 0], [0, 2.4, 0], [0, 0, 2.39]], "born_charges_e": [{"site": "K", "mean": 1.16, "tensor": [[1.18, 0, 0], [0, 1.18, 0], [0, 0, 1.11]]}, {"site": "Zn", "mean": 1.99, "tensor": [[1.98, 0.02, 0], [-0.02, 1.98, 0], [0, 0, 2.01]]}, {"site": "B", "mean": 2.07, "tensor": [[2.91, 0, 0], [0, 2.91, 0], [0, 0, 0.39]]}, {"site": "O", "mean": -1.74, "tensor": [[-2.65, 0, 0], [0, -1.63, -0.33], [0, -0.34, -0.95]]}, {"site": "Cl", "mean": -0.99, "tensor": [[-0.81, 0, 0], [0, -0.81, 0], [0, 0, -1.34]]}], "infrared_active_frequencies_cm-1": [43, 91, 93, 128, 160, 195, 218, 280, 394, 499, 695, 716, 1269], "permittivity_that_each_adds": [0.01, 0.71, 0.01, 0.55, 0.36, 0.15, 0.06, 0.17, 0.34, 0.02, 0.02, 0.02, 0.15], "other_optical_frequencies_cm-1": [141, 314, 974], "highest_polar_longitudinal_frequency_cm-1": 1330}, "structure": {"cell": {"a": 4.948, "c": 26.383}, "sites": [["K", "3a", 0, 0, 0], ["Zn", "6c", 0, 0, 0.1944], ["B", "3b", 0, 0, 0.5], ["O", "9e", 0.2774, 0, 0.5], ["Cl", "6c", 0, 0, 0.2798]], "relaxed_in": "r²SCAN", "starting_structure": "a calculated one from the Materials Project"}, "ground_state": {"method": "r²SCAN", "program": "dft", "energy_above_hull_meV_per_atom": 0, "magnetic_order": "none"}, "notes_on_the_results": {"notes": ["Of the 2.58 that the ions add to the mean permittivity, 0.71 comes from the vibration at 91 cm⁻¹ (kinetic energy 82% K and 12% O), 0.55 from that at 128 cm⁻¹ (56% K and 38% Cl) and 0.36 from that at 160 cm⁻¹ (55% O, 31% Zn and 12% Cl). The polar vibrations' mean frequency, weighted by what each adds and taken over inverse squares, is 134 cm⁻¹. That leaves out those under 91 cm⁻¹, which together add only 0.01.", "The lowest optical vibration's kinetic energy is 34% Cl, 27% K, 21% Zn and 15% O, and the highest one's 74% B and 26% O."]}, "run_times": {"this_property": ["r²SCAN DFPT Γ-point phonons, permittivity and Born charges with their ground state (9 atoms, 50 k-points, further k-points of its own for the field's response): 16 s on 16 vCPUs (AMD EPYC)."]}}